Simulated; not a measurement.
{"formula": "AgSbSCl2", "space_group": "Cmcm", "property": "orbital make-up of the electronic states", "method": {"name": "r²SCAN+rVV10, with Löwdin's projections of the states", "program": "our DFT code", "known_error": "In our tests on 61 crystals, our DFT code and VASP agreed within 0.05 eV on a centre and 1 point on a share nine times in ten, but another choice of orbitals often changes a share by 10 to 60% of itself, and typically moves a centre by 0.1 eV, or by 0.3 for an early metal's d and 0.7 for a metal's p."}, "notes": ["Our DFT code projects the states on free atoms' orbitals, made orthogonal by Löwdin's method, and our own script averages over energy, so counts and shares are approximate.", "A shell's centre is the mean energy of the middle 80% of its filled states, over all its element's atoms, and its marks are the means around their 10% and 90% points. Its count includes its share of the bonds, so a formally empty shell has one too.", "The shares of the highest filled and the lowest empty state are means over any states that are degenerate with them. Those within 0.3 eV can differ, since a flatter band nearby can outweigh that state.", "The rest of the states lies in shells that aren't named, such as most elements' outer s, or in no orbital, as between the atoms. Most metals' empty p shells aren't projected on, so their neighbours' counts and shares take in part of that weight.", "These states are calculated without spin–orbit coupling, which would split Sb 5p.", "The remaining notes are on the crystal's structure and ground state.", "r²SCAN+rVV10 puts Cu's and Ag's filled d levels too high, so such a compound's gap is typically 1 to 2 eV too narrow, and can close."], "values": {"filled_shells": {"Ag 4d": {"electrons_per_atom": 9.8, "centre_eV": -2.92, "lower_mark_eV": -4.4, "upper_mark_eV": -1.4}, "Sb 5s": {"electrons_per_atom": 1.9, "centre_eV": -8.43, "lower_mark_eV": -12.8, "upper_mark_eV": -2.0}, "Sb 5p": {"electrons_per_atom": 2.2, "centre_eV": null, "lower_mark_eV": null, "upper_mark_eV": -1.8}, "S 3p": {"electrons_per_atom": 4.6, "centre_eV": -3.68, "lower_mark_eV": null, "upper_mark_eV": -1.0}, "Cl 3p": {"electrons_per_atom": 5.5, "centre_eV": -3.23, "lower_mark_eV": -5.1, "upper_mark_eV": -1.5}}, "shares_within_0.3_eV_of_the_valence_band_top_percent": {"Ag 4d": 34, "S 3p": 30, "Cl 3p": 27, "Sb 5p": 1, "the rest": 9}, "shares_within_0.3_eV_of_the_conduction_band_bottom_percent": {"Sb 5p": 61, "S 3p": 12, "Sb 5s": 3, "Cl 3p": 3, "Ag 4d": 1, "the rest": 20}, "shares_of_the_highest_filled_state_percent": {"Cl 3p": 33, "Ag 4d": 32, "S 3p": 28, "the rest": 8}, "shares_of_the_lowest_empty_state_percent": {"Sb 5p": 66, "S 3p": 8, "Sb 5s": 3, "Ag 4d": 1, "the rest": 22}}, "structure": {"cell": {"a": 3.884, "b": 13.922, "c": 8.662}, "sites": [["Ag", "4a", 0, 0, 0], ["Sb", "4c", 0, 0.2976, 0.25], ["S", "4c", 0, 0.9184, 0.25], ["Cl", "8f", 0, 0.3452, 0.5543]], "relaxed_in": "r²SCAN+rVV10", "starting_structure": "a calculated one from the Alexandria database"}, "ground_state": {"method": "r²SCAN+rVV10", "program": "our DFT code", "energy_above_hull_meV_per_atom": 18, "magnetic_order": "none"}, "notes_on_the_results": {"notes": ["Part of Sb 5p lies far down, among the s bands, which pull its lower mark down to −13.4 eV, and can pull its centre too, which comes out at −5.03 eV, so neither is given as a value.", "Part of S 3p lies far down, among the s bands, which pull its lower mark down to −6.6 eV, so that isn't given as a value.", "Energies are from the valence-band top, and states are counted down to −12 eV, or −17 for Sb 5s, Sb 5p, S 3p and Cl 3p. A shell may have gaps between its marks, so its centre is a mean and needn't be a level. Weight in a distant band can pull a mark far out, and the centre too."]}, "run_times": {"this_property": ["Our DFT code, r²SCAN+rVV10 single point with density of states (10 atoms, 147 k-points, 1,575-point k-mesh for the density of states): 44 s on 16 vCPUs (Intel Xeon)."]}}